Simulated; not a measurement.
{"formula": "Sr13Mn8O30", "space_group": "P-1", "property": "relaxed structure and formation energy", "method": {"name": "r²SCAN+U (U = 1.7 eV on Mn)", "program": "dft", "known_error": "On oxides and halides with a U in our tests, it missed measured formation enthalpies by 0.03 eV per atom and volumes by 1% on average. Its competing phases and elements may have used any of our builds. Put on one zero, their energies agreed within 0.13 meV per atom in nine of ten, but about one magnetic run in fifty ended in another state."}, "notes": ["A learned potential took the relaxation's first steps, and DFT finished it. No distortion of lower symmetry was looked for, except any that an order of spins or orbitals brings, so the crystal may be unstable against one.", "The hull is built from a list of measured and predicted phases of these elements, in the same method. Most of those were relaxed by a learned potential and then loosely by DFT, which in a few left the potential's cell as it was.", "The energies of the metals with a U, and of O₂, F₂ and Cl₂, each have a shift that is fitted to measured formation enthalpies.", "A label such as Sr1 counts that element's sites, in the structure's order.", "The formation energy is relative to fcc Sr (ferromagnetic in r²SCAN, unlike the real metal; the moments lower that metal by about 8 meV per Sr atom), Mn's fitted energy and O₂'s fitted energy.", "Our list of phases has no other structure of this formula, so none was compared.", "The relaxed crystal is itself among the listed phases, one from the Materials Project.", "In our tests on oxides, the gap in r²SCAN with a U missed measured ones by 0.5 eV on average, and was about as often too wide as too narrow.", "r²SCAN+U can choose the wrong magnetic order, or give one to a crystal that really has none."], "caution": "Some of these results are doubtful; see the notes after them.", "structure": {"cell": {"a": 6.784, "b": 9.658, "c": 10.506, "alpha": 90.77, "beta": 91.83, "gamma": 90.82}, "sites": [["Sr", "1a", 0, 0, 0], ["Sr", "2i", 0.1443, 0.8481, 0.304], ["Sr", "2i", 0.1448, 0.6446, 0.7863], ["Sr", "2i", 0.3277, 0.504, 0.1832], ["Sr", "2i", 0.3302, 0.9977, 0.6781], ["Sr", "2i", 0.5014, 0.3167, 0.4699], ["Sr", "2i", 0.4998, 0.1883, 0.9693], ["Mn", "2i", 0.0858, 0.3323, 0.9278], ["Mn", "2i", 0.0852, 0.1664, 0.4252], ["Mn", "2i", 0.2797, 0.1671, 0.2196], ["Mn", "2i", 0.2828, 0.3306, 0.7213], ["O", "1b", 0, 0, 0.5], ["O", "1c", 0, 0.5, 0], ["O", "2i", 0.0102, 0.0985, 0.2541], ["O", "2i", 0.0153, 0.3931, 0.762], ["O", "2i", 0.1641, 0.7283, 0.0388], ["O", "2i", 0.1715, 0.7869, 0.5462], ["O", "2i", 0.174, 0.1719, 0.8425], ["O", "2i", 0.1869, 0.3163, 0.336], ["O", "2i", 0.1886, 0.2763, 0.086], ["O", "2i", 0.1923, 0.2212, 0.5836], ["O", "2i", 0.3354, 0.0807, 0.382], ["O", "2i", 0.339, 0.4147, 0.8874], ["O", "2i", 0.3357, 0.014, 0.1201], ["O", "2i", 0.3732, 0.4819, 0.6411], ["O", "2i", 0.4682, 0.7603, 0.7867], ["O", "2i", 0.4732, 0.7522, 0.2822]], "relaxed_in": "r²SCAN+U (U = 1.7 eV on Mn)", "before_relaxation": {"source": "a calculated one from the Materials Project", "space_group": "P-1", "cell": {"a": 6.86, "b": 9.84, "c": 10.655, "alpha": 90.57, "beta": 91.69, "gamma": 90.39}, "sites": [["Sr", "1a", 0, 0, 0], ["Sr", "2i", 0.1444, 0.8459, 0.3049], ["Sr", "2i", 0.1454, 0.6438, 0.7915], ["Sr", "2i", 0.323, 0.5038, 0.1764], ["Sr", "2i", 0.3258, 0.9975, 0.6736], ["Sr", "2i", 0.4978, 0.318, 0.4682], ["Sr", "2i", 0.5, 0.1873, 0.9664], ["Mn", "2i", 0.0792, 0.3324, 0.9274], ["Mn", "2i", 0.0826, 0.1664, 0.4239], ["Mn", "2i", 0.2808, 0.1671, 0.2185], ["Mn", "2i", 0.2815, 0.3315, 0.721], ["O", "1b", 0, 0, 0.5], ["O", "1c", 0, 0.5, 0], ["O", "2i", 0.0121, 0.0963, 0.2521], ["O", "2i", 0.0124, 0.3952, 0.7605], ["O", "2i", 0.1623, 0.7456, 0.0443], ["O", "2i", 0.175, 0.7839, 0.5495], ["O", "2i", 0.1787, 0.1741, 0.839], ["O", "2i", 0.1848, 0.3157, 0.3341], ["O", "2i", 0.1894, 0.2803, 0.0864], ["O", "2i", 0.191, 0.2184, 0.5838], ["O", "2i", 0.3385, 0.0816, 0.3816], ["O", "2i", 0.3413, 0.4142, 0.8854], ["O", "2i", 0.3415, 0.0177, 0.1175], ["O", "2i", 0.3711, 0.4832, 0.6393], ["O", "2i", 0.4674, 0.7578, 0.7893], ["O", "2i", 0.4718, 0.7512, 0.2873]]}}, "values": {"formation_energy_eV_per_atom": -2.59, "energy_above_hull_meV_per_atom": 47, "band_gap_eV": 0.4, "gap_is_direct": false, "least_direct_gap_eV": 0.45, "density_g_per_cm3": 4.97, "volume_Å3_per_atom": 13.49, "magnetic_order": "ferrimagnetic", "kind_of_order_is_decided_in_this_method": true, "net_moment_μB_per_formula_unit": 0.0, "dimensions_of_bonding": 3, "is_polar": false, "nearest_neighbours_Å": {"Mn–O": 1.81, "Sr–O": 2.41}, "neighbours": {"Sr1": "10 O at 2.57 to 3.06 Å", "Sr2 and Sr3": "10 O at 2.44 to 3.01 Å", "Sr4": "10 O at 2.52 to 3.22 Å and 1 Mn at 3.20 Å", "Sr5": "10 O at 2.50 to 3.22 Å", "Sr6": "8 O at 2.44 to 2.80 Å", "Sr7": "8 O at 2.41 to 2.72 Å", "Mn1, Mn2 and Mn3": "6 O at 1.83 to 2.00 Å [MnO₆ octahedron, angles 79 to 104°]", "Mn4": "6 O at 1.81 to 2.14 Å [MnO₆ octahedron, uneven bonds, angles 76 to 101°]", "O1, O2 and O9": "2 Mn at 1.86 to 1.89 Å (162 to 180° apart) and 4 Sr at 2.57 to 3.06 Å", "O3": "2 Mn at 1.96 and 1.98 Å (81° apart) and 4 Sr at 2.60 to 2.82 Å", "O4 and O8": "2 Mn at 1.87 to 2.00 Å (83 to 84° apart) and 3 Sr at 2.52 to 2.63 Å", "O5": "1 Mn at 1.83 Å and 5 Sr (1 at 2.41 and 4 at 2.76 to 3.01 Å)", "O6 and O14": "1 Mn at 1.81 to 1.84 Å and 4 Sr at 2.44 to 2.90 Å", "O7": "2 Mn at 1.89 and 2.14 Å (79° apart) and 4 Sr (1 at 2.55, 1 at 2.62 and 2 at 2.65 Å)", "O10": "2 Mn at 1.86 Å (162° apart) and 3 Sr (1 at 2.56, 1 at 2.61 and 1 at 2.68 Å)", "O11 and O12": "2 Mn at 1.94 to 1.96 Å (82 to 83° apart) and 4 Sr (3 at 2.50 to 2.80 and 1 at 3.22 Å)", "O13, O15 and O16": "1 Mn at 1.84 to 1.85 Å and 5 Sr at 2.44 to 3.06 Å"}, "shortest_distances_of_other_pairs_Å": {"Mn–Mn": 2.57, "Sr–Mn": 3.07, "Sr–Sr": 3.52}, "lowest_mixture_of_other_formulas": [{"formula": "Sr7Mn4O15", "space_group": "P2_1/c", "share_of_atoms": 0.68, "formation_energy_eV_per_atom": -2.709, "structure_is_from": "the Materials Project"}, {"formula": "SrMnO3", "space_group": "C222_1", "share_of_atoms": 0.261, "formation_energy_eV_per_atom": -2.551, "structure_is_from": "the Materials Project"}, {"formula": "SrO2", "space_group": "C2/c", "share_of_atoms": 0.059, "formation_energy_eV_per_atom": -2.196, "structure_is_from": "OQMD"}], "energy_above_that_mixture_meV_per_atom": 47}, "notes_on_the_results": {"notes": ["Through its 8 to 10 O, each Sr shares faces with 4 to 7 Sr and 3 to 5 Mn, edges with 1 to 4 Sr, and corners with 4 to 9 Sr and 1 to 4 Mn. Through its 6 O, each Mn shares faces with 6 to 7 Sr and 1 Mn, and corners with 3 to 5 Sr and 1 to 2 Mn (Mn–O–Mn 162 to 180°).", "The SrO₂ in the mixture lies 9 meV per atom below a measured form, which is in space group I4/mmm (COD 1010114).", "Its opposed Mn moments are equal, as in an antiferromagnet, and it counts as ferrimagnetic only because no symmetry relates their sites.", "Occupations of the d shells' natural orbitals, out of 1 for each spin, with U = 1.7 eV on Mn: Mn1, majority 0.99 × 3, 0.47, 0.45 and minority 0.34, 0.32, 0.16, 0.15, 0.14; Mn2, majority 0.99 × 3, 0.47, 0.45 and minority 0.33, 0.32, 0.17, 0.16, 0.14; Mn3, majority 0.99 × 3, 0.49, 0.47 and minority 0.34, 0.32, 0.16, 0.14 × 2; Mn4, majority 0.99 × 3, 0.49, 0.47 and minority 0.33, 0.32, 0.16, 0.15, 0.14.", "The electrons with a U may settle in several states, and this is the lowest that a search found in this cell.", "The band gap runs from the top of the valence bands at the zone-boundary point k = (0, 0.5, −0.5) in the spin of the positive moments to the bottom of the conduction bands at the zone-boundary point k = (0, 0.5, 0) in the other. At their nearest, the two edges' k-points lie 0.30 Å⁻¹ apart. The least direct gap within one spin lies at the zone-boundary point k = (0, 0.5, 0). Here k is in the reciprocal axes of the conventional cell."]}, "run_times": {"relaxation_and_ground_state": ["The learned potential PET-OMat, first guess at the structure, which DFT may not use (51 atoms): 14 s on 4 vCPUs (AMD EPYC).", "r²SCAN+U single point, 38 runs (51 atoms, spin-polarised): from 49 s (8 k-points, light settings) to 7.8 min (32 k-points, light settings) on 4 vCPUs, summing to 1.9 h.", "r²SCAN+U single point, 56 runs: from 10 s (51 atoms, 8 k-points, spin-polarised, light settings) to 14 min (102 atoms, 96 k-points, spin-polarised) on 16 vCPUs, summing to 1.7 h.", "r²SCAN+U single point, 12 runs (spin-polarised): from 4 s (51 atoms, 32 k-points, light settings) to 17 s (51 atoms, 192 k-points) on one H100 GPU, summing to 91 s.", "r²SCAN+U search for the lowest filling of the orbitals, 2 runs (51 atoms, 4 k-points, spin-polarised, light settings): 60 s to 5.2 min each on 4 vCPUs (AMD EPYC).", "r²SCAN+U relaxation, 11 runs (spin-polarised): from 87 s (51 atoms, 32 k-points, 7 steps) to 8.7 min (102 atoms, 32 k-points, 9 steps) on 16 vCPUs, summing to 50 min.", "r²SCAN+U relaxation, 2 runs (102 atoms, 30 k-points, spin-polarised): 16 s (8 steps) and 28 s (13 steps) on one H100 GPU.", "r²SCAN+U single point with band energies, 2 runs (51 atoms, 144 k-points, spin-polarised): 3.3 min (bands at 47 k-points) and 9.9 min (bands at 125 k-points) on 16 vCPUs.", "Together these used 52 vCPU-hours and 2.3 min of an H100."]}}